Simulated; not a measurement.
{"formula": "MoFeB", "space_group": "Cmcm", "property": "relaxed structure and formation energy", "method": {"name": "r²SCAN", "program": "dft", "known_error": "On magnetic metals in our tests, it missed measured formation enthalpies by 0.08 eV per atom and volumes by 2% on average. Its competing phases and elements may have used any of our builds. Put on one zero, their energies agreed within 0.13 meV per atom in nine of ten, but about one magnetic run in fifty ended in another state."}, "notes": ["A learned potential took the relaxation's first steps, and DFT finished it. No distortion of lower symmetry was looked for, except any that an order of spins or orbitals brings, so the crystal may be unstable against one.", "The hull is built from a list of measured and predicted phases of these elements, in the same method. Most of those were relaxed by a learned potential and then loosely by DFT, which in a few left the potential's cell as it was.", "In our tests the cohesive energies of 22 transition metals missed by 0.4 eV per atom on average, and a compound carries its elements' errors in proportion.", "The states at the Fermi level are averaged over about 0.1 eV.", "The formation energy is relative to bcc Mo, ferromagnetic bcc Fe and α-rhombohedral B.", "r²SCAN puts the magnetic metals Cr, Fe and Co too low in energy beside many of their compounds, so one that has been made can seem unstable, most of all where that element is among its competing phases. In our tests, the formation energies of CoSb, Co₂P, Zr₂Co, HfCo₂, FeGe, FeSi and Cr₃Si lay about 0.1 to 0.2 eV per atom above measured ones, but those of Pt's alloys with Cr or Fe (CrPt₃, FePt, FePt₃ and Fe₃Pt) lay about as far below.", "r²SCAN can give a metal moments that are too large, or that the real one lacks, and can choose the wrong order."], "caution": "Some of these results are doubtful; see the notes after them.", "structure": {"cell": {"a": 3.099, "b": 13.837, "c": 3.03}, "sites": [["Mo", "4c", 0, 0.0897, 0.25], ["Fe", "4c", 0, 0.2955, 0.25], ["B", "4c", 0, 0.4643, 0.25]], "relaxed_in": "r²SCAN", "before_relaxation": {"source": "a calculated one from the Alexandria database", "space_group": "Cmcm", "cell": {"a": 3.122, "b": 13.704, "c": 3.048}, "sites": [["Mo", "4c", 0, 0.0907, 0.25], ["Fe", "4c", 0, 0.2949, 0.25], ["B", "4c", 0, 0.4638, 0.25]]}}, "values": {"formation_energy_eV_per_atom": -0.323, "energy_above_hull_meV_per_atom": 54, "cohesive_energy_eV_per_atom": 5.82, "band_gap_eV": 0.0, "states_at_fermi_level_per_eV_per_atom": 0.43, "unenhanced_sommerfeld_coefficient_mJ_per_K2_per_mol_of_atoms": 1.02, "density_g_per_cm3": 8.31, "volume_Å3_per_atom": 10.83, "magnetic_order": "antiferromagnetic", "kind_of_order_is_decided_in_this_method": false, "net_moment_μB_per_formula_unit": 0.0, "dimensions_of_bonding": 3, "is_polar": false, "nearest_neighbours_Å": {"B–B": 1.81, "Mo–B": 2.29, "Fe–B": 2.34}, "neighbours": {"Mo": "6 B (4 at 2.29 and 2 at 2.33 Å), 5 Fe (4 at 2.69 and 1 at 2.85 Å) and 6 Mo (2 at 2.91, 2 at 3.03 and 2 at 3.10 Å)", "Fe": "1 B at 2.34 Å, 4 Fe at 2.51 Å and 5 Mo (4 at 2.69 and 1 at 2.85 Å)", "B": "2 B at 1.81 Å (114° apart), 6 Mo (4 at 2.29 and 2 at 2.33 Å) and 1 Fe at 2.34 Å"}, "lowest_mixture_of_other_formulas": [{"formula": "Mo2FeB2", "space_group": "P4/mbm", "share_of_atoms": 0.833, "formation_energy_eV_per_atom": -0.451, "structure_is_from": "the Materials Project"}, {"formula": "Fe", "share_of_atoms": 0.167}], "energy_above_that_mixture_meV_per_atom": 54}, "notes_on_the_results": {"notes": ["Another structure of this formula, one built by analogy with a form of WFeB, in space group Pnma, lies 10 meV per atom below the crystal. That structure has a formation energy of −0.333 eV per atom and 10.5 Å³ per atom, and is listed with 12 atoms in its primitive cell. On its own mesh of k-points, that structure's gap is zero in r²SCAN.", "The magnetic order is undecided, since the lowest states are too close to rank with confidence."]}, "run_times": {"relaxation_and_ground_state": ["The learned potential PET-OMat, first guess at the structure, which DFT may not use (6 atoms): 11 s on 4 vCPUs (AMD EPYC).", "r²SCAN single point, 7 runs (6 atoms): from 4 s (720 k-points, light settings) to 12 s (1,404 k-points, spin-polarised) on 4 vCPUs (AMD EPYC), summing to 60 s.", "r²SCAN single point, 10 runs (spin-polarised): from 8 s (12 atoms, 360 k-points, light settings) to 40 s (24 atoms, 180 k-points, light settings) on 16 vCPUs, summing to 3.1 min.", "r²SCAN relaxation, 5 runs (spin-polarised): from 7 s (6 atoms, 1,404 k-points, 5 steps) to 32 s (12 atoms, 702 k-points, 4 steps) on 16 vCPUs, summing to 83 s.", "r²SCAN single point with band energies (12 atoms, 702 k-points, bands at 304 k-points, spin-polarised): 36 s on 16 vCPUs (Intel Xeon).", "Together these used 87 vCPU-minutes."]}}